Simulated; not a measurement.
{"fragment": "OH", "formula": "HO", "covered_by": "acac*, 3 in the cell, or 1.8 a nm²", "abbreviations": {"acac": "acetylacetonate, C5H7O2"}, "face": "Mo(321)", "about": "Part of a network of reactions for the thermal atomic layer deposition of Mo on itself. The slab was cut from the crystal at rev-vdW-DF2's lattice (a = 3.149 Å), and is 8.2 Å thick, with its lowest 45% of atoms held. It has narrow (110) terraces, between close-packed steps. In rev-vdW-DF2's tests of this slab with Cl, CO and an adatom, a finer k-mesh than the energies' moved an energy of adsorption by up to 0.02 eV (0.9%), a wider cell (where the site was the same) by 0.010 eV (0.5%), and more held layers by 0.007 eV (0.4%), where the percentages are of those energies' mean size.", "method": "Plane-wave PAW DFT in our DFT code. rev-vdW-DF2 made the structures and vibrations, from starts that learned potentials proposed, and r²SCAN+rVV10, optB88-vdW and RPBE are single points on those structures. optB88-vdW is close kin to rev-vdW-DF2, so their agreement shows little. RPBE has no dispersion, so it binds large fragments too weakly, to the slab and to each other. A star marks what is adsorbed. Energies are electronic, with no zero-point energy unless they say so. PET-MAD ran with D3 dispersion. The slab is Mo99, with its lowest 45 atoms held, in a cell of 1.67 nm² by 27.5 Å, with a dipole correction. Its k-mesh is 2×2 shifted for structures and 2×2 shifted for energies, which are extrapolated from a Gaussian smearing of 0.2 eV. Each energy had a search for lower electronic states. rev-vdW-DF2's also tested for a magnet, and the other methods have spin only where it found one. In a bond or a structure the slab's atoms are marked (s) and the layer's (l), and z is from the slab's highest atom under the layer alone. Atoms count as bonded within 1.22 times the sum of their covalent radii plus 0.1 Å, and hollows of different stacking aren't told apart. Wavenumbers are with the slab held still, so by the reduced mass the stretch of a bond to one of its atoms is too low, by up to about half where that atom is much the lighter. The layer is held still too, so the stretch of a heavy atom's bond to one of its light atoms can be several times too low. The layer's copies are spectators, and whatever the equation names is added to them. Every structure has that same count, which stay whole on the slab but are arranged anew, and its energy is taken against the layer alone, as its own search arranged it, which needn't be the lowest way. What is added can squeeze the spectators into the rest of a small cell, which can cost more than on a wide face at this coverage. Only a metal atom that is added, bare or in a complex, may bond to spectators, and not if one of its ligands is their like. Any other bond to one counts as another species, and so as another step. Whether such a layer would form, or last at a process's temperature, isn't tested here.", "the_layer_alone_in_rev-vdW-DF2": {"copies_by_their_bonds": {"C to 1 Mo; C to 2 Mo (×2); O to 2 Mo (×2)": 2, "O to 2 Mo (×2)": 1}}, "known_errors": ["Against 9 binding energies of H, O and small molecules on Ru, Rh and Ir, derived from measurements, the mean absolute error was 0.33 eV (29% of the mean size) in rev-vdW-DF2, 0.49 (43%) in r²SCAN+rVV10, 0.33 (29%) in optB88-vdW and 0.29 (25%) in RPBE. In rev-vdW-DF2, all of them were too strong. RPBE's error is mostly that of NH₃ and two alkanes, which it binds too weakly or not at all. In rev-vdW-DF2, 7 differences between them of over 0.2 eV (0.61 on average) were 25% off, and 100% had the right sign. So rev-vdW-DF2 missed our pass mark (0.2 eV and 25%, with differences under 50% off and 85% right in sign). Trends between faces are barely tested. No measured case had a halogen, a precursor or a large ligand, or was on Mo or a compound.", "That check is of clean faces. Among spectators only two values were checked, water's binding among O on Ru and CO's barrier to burning among O on Rh (with 0.44 of a layer, against the measured 0.5), and the mean absolute error was 0.18 eV (20% of the mean size) in rev-vdW-DF2, 0.33 (37%) in r²SCAN+rVV10, 0.18 (21%) in optB88-vdW and 0.27 (30%) in RPBE. These are too few for a pass.", "A lower arrangement may exist. A fragment that is no step's reactant has seldom had such a start.", "Of 161 random states and tops on covered faces, a search twice as long from another seed found one lower by over 0.1 eV for 29 (18%), by 1.12 eV at most, and only a higher one for 25. It found one for 1 of the 2 that had none.", "In 14 random cases with no spin in the narrower cells, VASP's r²SCAN+rVV10 gave the saddles' heights over their two ends within 0.008 eV of this program's on average (1.0% of their mean size), and 0.04 eV at worst."], "search": "The learned potential PET-MAD relaxed 65 starts, and then 32 changes to the lowest. Some were set aside, as a spectator broke up (8 starts); it bonded to a spectator (2 starts). Another learned potential relaxed the lowest again. DFT relaxed 3 of the proposed structures.", "reaction": "H2O(g) → OH* + 0.5 H2(g)", "its_energy_eV": {"covered": {"rev-vdW-DF2": -1.79, "r²SCAN+rVV10": -1.98, "optB88-vdW": -1.85, "RPBE": -1.3, "range": "0.68 eV, 39% of their mean size (0.19 eV without RPBE)", "signs": "agree"}, "clean": {"rev-vdW-DF2": -1.81, "r²SCAN+rVV10": -1.99, "optB88-vdW": -1.86, "RPBE": -1.45}}, "rise_from_the_clean_face_eV": {"rev-vdW-DF2": 0.02, "r²SCAN+rVV10": 0.0, "optB88-vdW": 0.01, "RPBE": 0.15, "range": "0.15 eV, of values near zero (0.02 eV without RPBE)", "signs": "too near zero to tell"}, "in_rev-vdW-DF2": {"bonded": "O to 2 Mo", "bonded_on_the_clean_face": "O to 2 Mo", "bonds_to_the_slab_Å": {"O1–Mo(s)": [2.12, 2.12]}, "own_bonds_Å": {"O1–H2": 0.98}, "bader_charge_e": -0.62, "bader_charges_e": {"O1": -1.18, "H2": 0.55}, "work_function_eV": {"the_layer_alone": 3.55, "with_it": 3.54}, "wavenumbers_cm-1": "118 275 424 492 669 3627", "to_the_nearest_spectators_Å": ["O1–H(l) 3.91", "H2–H(l) 3.98", "O1–H(l) 5.33"], "structure_Å": "O1 0.00 0.00 1.48; H2 -0.44 0.77 1.88; Mo(s) -1.09 -0.97 -0.06; Mo(s) 1.34 0.44 -0.11; H(l) 3.78 0.00 2.50; H(l) 1.20 4.37 2.33; H(l) 4.35 -2.88 2.55"}, "notes": ["Some of the clean face's values are from a cell of another width."], "run_times": ["a search for a fragment's layers with the learned potential PET-MAD (225 atoms): 10,186 s on 16 vCPUs (AMD EPYC).", "anneals by molecular dynamics, and relaxations with a learned potential, and not DFT (141 atoms): 88 s on one shared H100.", "relaxations with a learned potential, and not DFT, 2 runs (141 to 143 atoms): 1 to 3 s each on one shared H100.", "rev-vdW-DF2 relaxation of a slab in our DFT code, 7 runs (141 to 143 atoms): 270 to 984 s each on 16 vCPUs (AMD EPYC, Intel Xeon).", "rev-vdW-DF2 single point on a slab in our DFT code, with a search for lower electronic states, 4 runs (141 to 143 atoms): 96 to 1,146 s each on 16 vCPUs (AMD EPYC, Intel Xeon).", "a search for a fragment's poses with the learned potential PET-MAD (101 atoms): 204 s on 16 vCPUs (Intel Xeon).", "a search for a fragment's poses among spectators with the learned potential PET-MAD (143 atoms): 875 s on 16 vCPUs (Intel Xeon).", "r²SCAN+rVV10 single point on a slab in our DFT code, with a search for lower electronic states, 2 runs (141 to 143 atoms): 347 to 393 s each on 16 vCPUs (AMD EPYC, Intel Xeon).", "optB88-vdW single point on a slab in our DFT code, with a search for lower electronic states, 2 runs (141 to 143 atoms): 132 to 267 s each on 16 vCPUs (AMD EPYC, Intel Xeon).", "RPBE single point on a slab in our DFT code, with a search for lower electronic states, 2 runs (141 to 143 atoms): 74 to 145 s each on 16 vCPUs (AMD EPYC, Intel Xeon).", "rev-vdW-DF2 force constants of an adsorbate by finite differences in our DFT code (143 atoms): 472 s on 16 vCPUs (AMD EPYC)."]}